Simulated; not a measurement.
{"formula": "Ca2Pd6P", "space_group": "C2/m", "property": "electric field gradients and quadrupole couplings", "method": {"name": "r²SCAN", "program": "dft", "known_error": "In our tests on 74 crystals, 83 quadrupole couplings of various elements lay typically 10% from the measured ones, and within 25% four times in five, though small ones can be far off."}, "notes": ["The gradients are for atoms at rest. Vzz is the tensor's principal value of largest size. A coupling is the size of eQVzz/h, for the isotope's tabulated quadrupole moment Q (Stone, IAEA, INDC(NDS)-0833, 2021). A site's number counts its element's sites in the structure's order."], "caution": "Some of these results are doubtful; see the notes after them.", "values": {"sites": {"Ca": {"Vzz_1e21_V_per_m2": 0.71, "asymmetry": 0.6, "Vzz_axis": "towards a neighbouring Pd", "isotope": "43Ca", "quadrupole_coupling_size_MHz": 0.702, "highest_NQR_line_MHz": 0.145}, "Pd1": {"Vzz_1e21_V_per_m2": null}, "Pd2": {"Vzz_1e21_V_per_m2": null}, "P": {"Vzz_1e21_V_per_m2": -3.38, "asymmetry": 0.6}}}, "structure": {"cell": {"a": 10, "b": 5.705, "c": 5.714, "beta": 106.33}, "sites": [["Ca", "4i", 0.3654, 0, 0.1851], ["Pd", "4i", 0.1208, 0, 0.7093], ["Pd", "8j", 0.1365, 0.254, 0.2945], ["P", "2a", 0, 0, 0]], "relaxed_in": "r²SCAN", "starting_structure": "a calculated one from the Alexandria database"}, "ground_state": {"method": "r²SCAN", "program": "dft", "energy_above_hull_meV_per_atom": 82, "magnetic_order": "none"}, "notes_on_the_results": {"notes": ["In 10²¹ V/m², Vzz comes out as −7.29 (asymmetry 0.73) at Pd1 and −8.98 (asymmetry 0.50) at Pd2. That isn't given as a value, since it's what is left of large parts that cancel, on which our codes have disagreed.", "At P, a coarser mesh of k-points may change the gradient by up to a quarter, or by 0.04 × 10²¹ V/m² where it is small.", "The remaining notes are on the crystal's structure and ground state.", "The crystal lies 82 meV per atom above another structure of this formula, one built by analogy with a form of Ca₂Pd₆Si, in space group R-3m."]}, "run_times": {"this_property": ["r²SCAN single point with electric field gradients, 2 runs (9 atoms): 24 s (11×11×11 k-mesh) and 46 s (2,700 k-points) on 16 vCPUs (AMD EPYC)."]}}